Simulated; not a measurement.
{"series": "Knocking atoms off bare NiAl(110), then modified (added Cl: 4 in the cell, or 4.3 per nm²), along the normal", "what_changes": "the kicked atoms", "about": "These values are gathered from the members' own records, and the series may have further members that aren't given here. A pair of members is compared in the methods that have both. The methods disagree on it if two put it in opposite orders, each by more than any stated margin, and it's otherwise too close to tell if one is within that margin. Signs are counted likewise. A percentage is null where the mean size is within the margin. Agreement between methods doesn't show that they're right.", "quantities": [{"quantity": "the least kick that takes it off, in eV", "methods_and_checks": ["Molecular dynamics in r²SCAN in VASP, on few k-points, with each threshold found to within 3%. Where surfaces are compared, each has one site, chosen for its few bonds to the host, and beside a foreign atom if any is. It needn't be the easiest site. A group's atoms all get the same velocity, and the threshold for a recoil of just one of them could be quite different. A sample was searched again in other functionals. Three thresholds in r²SCAN were checked against electron-beam damage. A threshold's largest part is the energy to free an atom, which was checked by 24 elements' cohesive energies, without zero-point or spin–orbit terms. In r²SCAN those are a mean of 0.36 eV (6%) off, and the differences between elements 0.51 eV (25%), of which 94% have the right sign. The three thresholds meet the marks that were set beforehand, and those differences miss theirs, of 20%. Neither check has a surface of this sort, so it's unchecked."], "members": [{"member": "Al from atom 57, with 11 bonds to Al, Cl and Ni", "note": "It probably has to squeeze past another atom. After a weaker kick it comes back while moving fast sideways, and might then bounce off.", "r²SCAN": 9.04}, {"member": "Cl from atom 67, with 2 bonds to Al and Ni", "note": "Its own record lists doubts.", "r²SCAN": 3.85}, {"member": "Ni from atom 54, with 11 bonds to Al, Cl and Ni", "note": "It probably has to squeeze past another atom. Its own record lists doubts.", "r²SCAN": 7.04}]}, {"quantity": "the frozen removal energy, in eV", "methods_and_checks": ["In VASP, on few k-points. The energy to take the kicked atoms far away with every atom frozen, theirs and the slab's, as single points on the r²SCAN structure. The slab and the free atoms are each neutral, and each the lowest that a few starting spins led to. The other methods start from r²SCAN's electronic states, and only rVV10 has long-range dispersion. Nothing relaxes, so it's more than a desorption energy. It can't be measured."], "members": [{"member": "Al from atom 57, with 11 bonds to Al, Cl and Ni", "r²SCAN": 5.84, "r²SCAN+rVV10": 6.06, "PBEsol": 6.12, "RPBE": 4.86}, {"member": "Cl from atom 67, with 2 bonds to Al and Ni", "note": "Its own record lists doubts.", "r²SCAN": 3.45, "r²SCAN+rVV10": 3.6, "PBEsol": 3.7, "RPBE": 3.02}, {"member": "Ni from atom 54, with 11 bonds to Al, Cl and Ni", "note": "Its own record lists doubts.", "r²SCAN": 5.61, "r²SCAN+rVV10": 5.84, "PBEsol": 6.47, "RPBE": 4.97}], "agreement": {"margin": 0.1, "all methods": {"on_each_member's_sign": {"agree": 3, "disagree": 0}, "on_each_pair's_order": {"agree": 2, "disagree": 1}}, "r²SCAN+rVV10 against r²SCAN": {"on_each_member's_sign": {"agree": 3, "disagree": 0}, "on_each_pair's_order": {"agree": 3, "disagree": 0}, "mean_difference": 0.2, "mean_absolute_difference_as_percent_of_the_mean_size": 4.0, "mean_absolute_difference_in_changes_between_members_as_percent_of_their_mean_size": 3.3}, "PBEsol against r²SCAN": {"on_each_member's_sign": {"agree": 3, "disagree": 0}, "on_each_pair's_order": {"agree": 2, "disagree": 1}, "mean_difference": 0.463, "mean_absolute_difference_as_percent_of_the_mean_size": 9.3, "mean_absolute_difference_in_changes_between_members_as_percent_of_their_mean_size": 25.5}, "RPBE against r²SCAN": {"on_each_member's_sign": {"agree": 3, "disagree": 0}, "on_each_pair's_order": {"agree": 2, "disagree": 1}, "mean_difference": -0.683, "mean_absolute_difference_as_percent_of_the_mean_size": 13.8, "mean_absolute_difference_in_changes_between_members_as_percent_of_their_mean_size": 23.0}}}]}